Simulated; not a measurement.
{"formula": "CsNa2TeCl", "space_group": "Cmcm", "property": "spin–orbit splittings at the band edges", "method": {"name": "r²SCAN with spin–orbit coupling", "program": "dft", "known_error": "In our tests on 11 semiconductors with no atom heavier than tellurium, r²SCAN's split-off energies were typically 5% under the measured ones (in Carrier and Wei, arXiv:cond-mat/0403409), while its gaps are usually too narrow, and its spin splittings have had only one test against measurement (Sakano et al., arXiv:1205.3005)."}, "notes": ["The bands, and so the gap, were made self-consistent with spin–orbit coupling, with no atom moved.", "The crystal has an inversion, which with time reversal keeps every level twofold, so no band's spins are split.", "Coordinates of k are in the reciprocal axes of the conventional cell.", "The remaining notes are on the crystal's structure and ground state.", "The gap in r²SCAN+rVV10 is typically 20 to 30% too narrow, by our tests.", "With spin–orbit coupling a gap in r²SCAN+rVV10 is usually too narrow, so it needn't be nearer the real one than the gap without."], "structure": {"cell": {"a": 5.022, "b": 14.948, "c": 8.919}, "sites": [["Cs", "4c", 0, 0.4472, 0.25], ["Na", "8f", 0, 0.1743, 0.0593], ["Te", "4c", 0, 0.7251, 0.25], ["Cl", "4a", 0, 0, 0]], "relaxed_in": "r²SCAN+rVV10", "starting_structure": "a calculated one from the Alexandria database"}, "values": {"r²SCAN_gap_without_the_coupling_eV": 2.95, "r²SCAN_gap_with_the_coupling_eV": 2.78, "valence_top_at": "zone-boundary point k = (0, 1, 0)", "conduction_bottom_at": "Γ", "valence_spin_splitting_meV": 0, "valence_spin_splitting_coefficient_α_eV_Å": 0, "conduction_spin_splitting_meV": 0, "conduction_spin_splitting_coefficient_α_eV_Å": 0}, "ground_state": {"method": "r²SCAN+rVV10", "program": "dft", "energy_above_hull_meV_per_atom": 13, "magnetic_order": "none"}, "notes_on_the_results": {"notes": ["Without the coupling, neither edge is a threefold level that lies clear of the other bands, so no split-off energy is given."]}, "run_times": {"this_property": ["r²SCAN single point, 2 runs (10 atoms): 10 s (45 k-points) and 17 s (120 k-points) on 4 vCPUs (Intel Xeon).", "r²SCAN single point with band energies, 2 runs (10 atoms, 45 k-points): 14 s (bands at 8 k-points) and 29 s (bands at 49 k-points) on 4 vCPUs (Intel Xeon).", "r²SCAN+SOC single point with band energies (10 atoms, 45 k-points, with a search for the band edges over many further k-points): 19 s on 16 vCPUs (Intel Xeon).", "Together these used 9.7 vCPU-minutes."]}}